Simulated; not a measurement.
{"formula": "Tl3MnPu2Te6", "space_group": "C2/m", "property": "band gap", "method": {"name": "HSE06, without phonons or spin–orbit coupling", "program": "dft", "known_error": "In our tests HSE06 left no gap in two magnets that are measured to have one of about 1 eV or more."}, "notes": ["The calculation keeps the crystal's symmetry, so it could miss a gap that needs orbitals or charges to order, or atoms to pair.", "The remaining notes are on the crystal's structure and ground state.", "A partly filled 5f shell has several states in r²SCAN, and a calculation can end in one that is up to 0.1 eV per atom above the lowest, with another gap and another ranking of the magnetic orders. In our tests, r²SCAN's volumes for metals with moments on plutonium ran from 6% too small to 10% too large.", "The ground state's moments on plutonium are the spins alone, without the orbital moments that spin–orbit coupling brings. The real moments on plutonium, and their order, may be quite different, and in many such metals they vanish.", "DFT can miss strong correlation in the 5f bands of plutonium, so the real states at the Fermi level may be quite different.", "r²SCAN+rVV10 can give a metal moments that are too large, or that the real one lacks, and can choose the wrong order."], "structure": {"cell": {"a": 7.605, "b": 13.237, "c": 8.326, "beta": 107.97}, "sites": [["Tl", "2a", 0, 0, 0], ["Tl", "4g", 0, 0.3237, 0], ["Mn", "2d", 0, 0.5, 0.5], ["Pu", "4h", 0, 0.1645, 0.5], ["Te", "4i", 0.2557, 0, 0.7207], ["Te", "8j", 0.2267, 0.3428, 0.7085]], "relaxed_in": "r²SCAN+rVV10", "starting_structure": "a calculated one from the Alexandria database"}, "values": {"band_gap_eV": 0.0}, "ground_state": {"method": "r²SCAN+rVV10", "program": "dft", "energy_above_hull_meV_per_atom": 34, "band_gap_eV": 0.0, "band_gap_with_spin_orbit_eV": 0.0, "magnetic_order": "ferromagnetic"}, "notes_on_the_results": {"notes": ["Neither spin has a gap at the Fermi level in HSE06.", "The remaining notes are on the crystal's structure and ground state.", "Spin–orbit coupling takes the ground state's density of states at the Fermi level from 0.36 to 0.45 per eV per atom."]}, "run_times": {"this_property": ["HSE06 single point with band energies (12 atoms, 36 k-points, bands at 10 k-points, spin-polarised): 35 min on 16 vCPUs (Intel Xeon).", "HSE06 single point with band energies (12 atoms, 36 k-points, bands at 10 k-points, spin-polarised): 16 min on 32 vCPUs (Intel Xeon).", "PBEsol+U single point, 3 runs (12 atoms, 8 k-points, spin-polarised): 22 s to 2.5 min each on 4 vCPUs (Intel Xeon), summing to 3.9 min.", "PBEsol+U search for the lowest filling of the orbitals (12 atoms, 8 k-points, spin-polarised, light settings): 2.9 min on 4 vCPUs (Intel Xeon).", "Together these used 18 vCPU-hours."]}}